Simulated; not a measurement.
{"formula": "Rb7O2BrCl2", "space_group": "Imm2", "property": "electric field gradients and quadrupole couplings", "method": {"name": "r²SCAN+rVV10", "program": "dft", "known_error": "In our tests on 74 crystals, 83 quadrupole couplings of various elements lay typically 10% from the measured ones, and within 25% four times in five, though small ones can be far off."}, "notes": ["The gradients are for atoms at rest. Vzz is the tensor's principal value of largest size. A coupling is the size of eQVzz/h, for the isotope's tabulated quadrupole moment Q (Stone, IAEA, INDC(NDS)-0833, 2021). A site's number counts its element's sites in the structure's order.", "The remaining notes are on the crystal's structure and ground state.", "The gap in r²SCAN+rVV10 is typically 20 to 30% too narrow, by our tests."], "structure": {"cell": {"a": 4.736, "b": 25.782, "c": 6.647}, "sites": [["Rb", "2a", 0, 0, 0], ["Rb", "4d", 0, 0.0896, 0.4619], ["Rb", "4d", 0, 0.2087, 0.1315], ["Rb", "4d", 0, 0.3803, 0.3972], ["O", "4d", 0, 0.1045, 0.0837], ["Br", "2b", 0, 0.5, 0.1073], ["Cl", "4d", 0, 0.2065, 0.632]], "relaxed_in": "r²SCAN+rVV10", "starting_structure": "a calculated one from the Alexandria database"}, "values": {"sites": {"Rb1": {"Vzz_1e21_V_per_m2": -17.7, "asymmetry": 0.07, "isotope": "87Rb", "quadrupole_coupling_size_MHz": 57.0, "highest_NQR_line_MHz": 28.5}, "Rb2": {"Vzz_1e21_V_per_m2": -7.83, "asymmetry": 0.6, "isotope": "87Rb", "quadrupole_coupling_size_MHz": 25.3, "highest_NQR_line_MHz": 13.4}, "Rb3": {"Vzz_1e21_V_per_m2": -8.84, "asymmetry": 0.52, "isotope": "87Rb", "quadrupole_coupling_size_MHz": 28.5, "highest_NQR_line_MHz": 14.9}, "Rb4": {"Vzz_1e21_V_per_m2": -13.6, "asymmetry": 0.63, "isotope": "87Rb", "quadrupole_coupling_size_MHz": 43.8, "highest_NQR_line_MHz": 23.3}, "O": {"Vzz_1e21_V_per_m2": 1.56, "asymmetry": 0.77, "isotope": "17O", "quadrupole_coupling_size_MHz": 0.965, "highest_NQR_line_MHz": 0.265}, "Br": {"Vzz_1e21_V_per_m2": -1.17, "asymmetry": 0.59, "isotope": "79Br", "quadrupole_coupling_size_MHz": 8.74, "highest_NQR_line_MHz": 4.61}, "Cl": {"Vzz_1e21_V_per_m2": -0.31, "asymmetry": 0.51, "Vzz_axis": "at 69° to its shortest bond (to Rb)", "isotope": "35Cl", "quadrupole_coupling_size_MHz": 0.613, "highest_NQR_line_MHz": 0.32}}}, "ground_state": {"method": "r²SCAN+rVV10", "program": "dft", "energy_above_hull_meV_per_atom": 78, "magnetic_order": "none"}, "notes_on_the_results": {"notes": ["By Löwdin's projections, Cl's p orbital along the axis of Vzz holds 1.93 electrons, and the two across it 1.94 each on average. These counts move charge from anions to cations, so they compare only between sites with like neighbours, and to about 0.03 electron. In our tests an imbalance of under 0.2 electron followed the gradient poorly."]}, "run_times": {"this_property": ["r²SCAN+rVV10 single point with electric field gradients (12 atoms, 96 k-points): 75 s on 4 vCPUs (Intel Xeon).", "r²SCAN+rVV10 single point (12 atoms, 96 k-points): 1.8 min on 4 vCPUs (Intel Xeon).", "Together these used 12 vCPU-minutes."]}}